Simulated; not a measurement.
{"formula": "Mg4VO5", "space_group": "I4/m", "property": "electronic permittivity and Born charges", "method": {"name": "HSE06 perturbation theory, with the ions held, on the structure from r²SCAN+U (U = 1 eV on V), in its magnetic order", "program": "dft", "known_error": "In our tests of HSE06 on 15 magnetic insulators, beside four in which it gave no value or didn't finish, the electronic permittivity was typically 6% from the measured one, and no crystal's mean error was much over 10%, except in two compounds of Eu, whose values were 20 and 51% too high."}, "notes": ["The indices and the reflectance, at normal incidence, hold well below the gap and above the vibrations, and the polarisability is by Clausius and Mossotti's relation. A single permittivity is a mean over directions, and the single index and the reflectance follow from the mean electronic permittivity. The principal indices are listed lowest first, and the birefringence is their spread.", "Tensors have x along a and y in the plane of a and b, and a Born tensor is that of the atom at its site's listed position, with a row for each direction of the field. An element's sites are numbered in the structure's order.", "The structure's stability wasn't tested in HSE06.", "The remaining notes are on the crystal's structure and ground state.", "A non-collinear magnetic order, of which none was calculated, may be lower.", "In our tests on oxides, the gap in r²SCAN with a U missed measured ones by 0.5 eV on average, and was about as often too wide as too narrow.", "r²SCAN+U can choose the wrong magnetic order, or give one to a crystal that really has none."], "caution": "The crystal's structure or ground state is in some doubt; see the notes after the results.", "structure": {"cell": {"a": 6.692, "c": 4.237}, "sites": [["Mg", "8h", 0.1995, 0.3988, 0], ["V", "2a", 0, 0, 0], ["O", "2b", 0, 0, 0.5], ["O", "8h", 0.1035, 0.6944, 0]], "relaxed_in": "r²SCAN+U (U = 1 eV on V)", "starting_structure": "a calculated one from the Alexandria database"}, "values": {"electronic_permittivity": 3.34, "refractive_index": 1.83, "principal_refractive_indices": [1.818, 1.818, 1.85], "birefringence": 0.031, "reflectance_below_the_gap": 0.086, "electronic_polarisability_Å3_per_formula_unit": 9.94, "electronic_permittivity_tensor": [[3.31, 0, 0], [0, 3.31, 0], [0, 0, 3.42]], "born_charges_e": [{"site": "Mg", "mean": 2.07, "tensor": [[2.03, 0.07, 0], [0.07, 2.12, 0], [0, 0, 2.05]]}, {"site": "V", "mean": 1.71, "tensor": [[1.65, 0.01, 0], [-0.01, 1.65, 0], [0, 0, 1.82]]}, {"site": "O1", "mean": -1.99, "tensor": [[-1.65, -0.04, 0], [0.04, -1.65, 0], [0, 0, -2.67]]}, {"site": "O2", "mean": -2.0, "tensor": [[-1.91, 0.17, 0], [0.15, -2.25, 0], [0, 0, -1.83]]}]}, "ground_state": {"method": "r²SCAN+U", "program": "dft", "energy_above_hull_meV_per_atom": 12, "magnetic_order": "antiferromagnetic"}, "notes_on_the_results": {"notes": ["The remaining notes are on the crystal's structure and ground state.", "The lowest calculated mixture of competing phases rests on the fitted energy of V, with which that metal's compounds are usually off by 0.1 eV for each of its atoms, and seldom by over 0.3. Alloys and other metal-rich compounds of V are left out in r²SCAN+U, and one of them might lower the mixture."]}, "run_times": {"this_property": ["HSE06 single point (40 atoms, 3×3×3 k-mesh, spin-polarised): 46 s on 16 vCPUs (AMD EPYC).", "HSE06 DFPT permittivity and Born charges with their ground state (40 atoms, 3×3×3 k-mesh, spin-polarised): 20 min on 32 vCPUs (AMD EPYC).", "Together these used 11 vCPU-hours."]}}